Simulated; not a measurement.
{"guest": "F", "face": "Rh(111)", "about": "F on the face and between the atoms under it. That bears on whether it gathers at the face of a growing film of Rh, or is buried in it. The face was cut from the crystal with a = 3.81 Å. In r²SCAN+rVV10 a thinner clean slab has a lower magnetic state, which isn't used.", "coverage": "1 F atom in the cell, or 1.8 on each nm²", "method": "Plane-wave PAW DFT in VASP 6.6.1, with its usual datasets at 450 eV. rev-vdW-DF2 made the structures, from the proposals of the learned potential PET-MAD. RPBE, BEEF-vdW and r²SCAN+rVV10 are single points on those, with all lengths scaled to each one's own lattice. The face is an ideal one, in a small cell with no other defect, and energies are electronic unless they say otherwise. The slab is Rh54, 10.9 Å thick with its lowest 18 atoms held, in a cell of 0.56 nm² by 24.5 Å. Its k-mesh is 3×3 for structures and 4×4 shifted for energies, which are extrapolated from a Gaussian smearing of 0.2 eV, and have a dipole correction. The slab's runs have no spin, and each state was tested for a magnet from one start in rev-vdW-DF2. Against rev-vdW-DF2's, lengths are +1.2% in RPBE, +1.2% in BEEF-vdW, -0.3% in r²SCAN+rVV10. A depth is measured from the surface that a ball of radius 4 Å traces as it rolls over the film's nuclei. An atom is on the face where that is negative, shallow down to 2.15 Å, and deep from there to 4.3 Å.", "search": "PET-MAD relaxed 70 starts of the atom, on the face and under it, and found 8 minima that leave the other atoms on their sites. DFT relaxed the lowest few of each zone, and also started in up to three shallow holes where PET-MAD has no minimum. A zone's state is the lowest that ended there. Any structure in which whole planes of the film had slid was set aside, even if lower, since these values are for the unfaulted film. PET-MAD then tried 22 bands between near minima, and 48 pushes of the atom. A top is the highest saddle that DFT converged on the lowest route that was found between two states, and was followed down on both sides. A route may begin at any site on the face whose depth is less than −0.8 Å, since moves along the face are taken to be easier. A lower state or route may exist, and a hop this near the face needn't have the bulk's barrier. Last, as a test, each buried state with a film atom over 0.6 Å off its clean site was shaken at random, by about 0.08 Å an atom, and relaxed again. One such shake can miss an unstable state.", "known_errors": ["Our check against measurements, mostly quoted ones, had only lone atoms in pure metals, with no halogen and only two on a lattice site. It added the interstitials' zero-point energies. For the deepest H's energy against the enthalpy of solution in the bulk, in 14 cases (H), rev-vdW-DF2 was off by a mean 0.11 eV (24% of their mean size), and by 21% in the changes between them, which met our mark. The first figure is 42% in RPBE, 52% in BEEF-vdW and 23% in r²SCAN+rVV10. For the face's state against the deepest, beside the enthalpy of segregation, in 15 cases (C, S, Si and H), rev-vdW-DF2 was off by a mean 0.29 eV (23% of their mean size), and by 56% in the changes between them, which missed our mark. The first figure is 25% in RPBE, 25% in BEEF-vdW and 30% in r²SCAN+rVV10. Those on a lattice site were off by 0.70 eV (50%) and 0.75 eV (79%), against measurements that we had marked beforehand as weak.", "For the barriers against measured ones, most of which are of diffusion in the bulk and were set beside the inner hop's, in 15 cases (C, H, N and O), rev-vdW-DF2 was off by a mean 0.24 eV (18% of their mean size), and by 34% in the changes between them, which missed our mark. The first figure is 17% in RPBE, 19% in BEEF-vdW and 19% in r²SCAN+rVV10.", "In random samples, the differences between a case's states and tops moved by a mean 0.01 eV (1% of their mean size) and at most 0.10 eV, in 174 cases, with two more k-points each way in rev-vdW-DF2. Lone atoms' formation energies then moved by a mean 0.01 eV (1% of their mean size) and at most 0.14 eV, in 171 cases. The Bader charges' grid wasn't tested.", "Our DFT code, a second code with its own datasets, differed on the energies between states and tops by a mean 0.02 eV (1% of their mean size) and at most 0.14 eV, in 122 cases, and in r²SCAN+rVV10 by a mean 0.02 eV (1% of their mean size) and at most 0.15 eV, in 122 cases. It didn't repeat the formation energies.", "On lattice sites, a larger slab moved those differences in rev-vdW-DF2 by a mean 0.11 eV (13% of their mean size) and at most 0.53 eV, in 18 cases, and the formation energies by a mean 0.09 eV (5% of their mean size) and at most 0.59 eV, in 20 cases.", "Between the atoms, a larger slab moved those differences in rev-vdW-DF2 by a mean 0.08 eV (4% of their mean size) and at most 0.37 eV, in 9 cases, and the formation energies by a mean 0.05 eV (4% of their mean size) and at most 0.20 eV, in 9 cases.", "With three times the starts, on the same potential, 1 of 119 states and 1 of 15 tops were new or over 0.05 eV lower."], "states": {"on the face": {"formation_energy_eV": {"from": "HF less ½ H2, in the gas", "rev-vdW-DF2": 0.03, "RPBE": 0.32, "BEEF-vdW": 0.07, "r²SCAN+rVV10": -0.14, "range": "0.46 eV, 329% of their mean size", "signs": "differ"}, "in_rev-vdW-DF2": {"depth_Å": -1.88, "height_over_the_clean_face's_outermost_atoms_Å": 1.59, "nearest_neighbours_Å": {"Rh": [2.25, 2.25, 2.25]}, "bader_charge_e": -0.61, "largest_move_of_a_film_atom_Å": 0.05, "strain_energy_of_the_film_without_its_guests_on_the_structures_mesh_eV": 0.07, "wavenumbers_cm-1": "106 108 325", "it_and_its_neighbours_Å": "F 0.00 0.00 1.59; Rh -1.38 0.80 0.01; Rh 0.00 -1.60 0.01; Rh 1.39 0.80 0.01"}}, "shallow": "No minimum was found that leaves the other atoms on their sites. DFT's starts there ended 3 on the face.", "deep": {"formation_energy_eV": {"from": "HF less ½ H2, in the gas", "rev-vdW-DF2": 5.24, "RPBE": 5.43, "BEEF-vdW": 5.05, "r²SCAN+rVV10": 5.12, "range": "0.38 eV, 7% of their mean size", "signs": "agree"}, "energy_over_that_on_the_face_eV": {"rev-vdW-DF2": 5.2, "RPBE": 5.11, "BEEF-vdW": 4.98, "r²SCAN+rVV10": 5.26, "range": "0.28 eV, 5% of their mean size", "signs": "agree"}, "in_rev-vdW-DF2": {"depth_Å": 3.44, "height_over_the_clean_face's_outermost_atoms_Å": -3.44, "nearest_neighbours_Å": {"Rh": [1.99, 2.03, 2.03, 2.03]}, "bader_charge_e": -0.63, "largest_move_of_a_film_atom_Å": 0.71, "strain_energy_of_the_film_without_its_guests_on_the_structures_mesh_eV": 2.67, "wavenumbers_cm-1": "398 398 486", "it_and_its_neighbours_Å": "F 0.00 0.00 -3.44; Rh 0.00 0.00 -1.45; Rh 0.00 -1.77 -4.43; Rh 1.53 0.88 -4.43; Rh -1.53 0.88 -4.43"}}}, "barriers": {"rates": "By transition-state theory for one atom, at kT/h over the highest in free energy of the top and the two states, with no tunnelling or count of equivalent paths. Only that atom vibrates, harmonically and as in rev-vdW-DF2, with modes under 50 cm⁻¹ raised to that. At a top it has the two modes across its own motion.", "°C": [200, 300, 400], "from the face to the deep state": {"route": "PET-MAD's route has 6 saddles, of which DFT tried the highest 3.", "inward": {"barrier_eV": {"rev-vdW-DF2": 6.82, "RPBE": 6.54, "BEEF-vdW": 6.39, "r²SCAN+rVV10": 6.99, "range": "0.60 eV, 9% of their mean size"}, "rev-vdW-DF2_zero_point_change_to_the_top_eV": 0.02, "rev-vdW-DF2_prefactor_at_300_°C_per_s": "8.4e+11", "log10_rate_constant_per_s": {"rev-vdW-DF2": [-60.9, -48.2, -39.3], "RPBE": [-58.0, -45.8, -37.3], "BEEF-vdW": [-56.4, -44.5, -36.1], "r²SCAN+rVV10": [-62.7, -49.7, -40.6], "range": [6.3, 5.2, 4.5]}}, "outward": {"no_single_barrier_or_rate": "In rev-vdW-DF2 on the structures' mesh, the route passes a minimum 0.27 eV under this state, at a depth of 2.4 Å, from which it has to climb 1.90 eV. That minimum would hold the atom, and the top's height wouldn't give the time that this way takes.", "top_over_this_state_eV": {"rev-vdW-DF2": 1.62, "RPBE": 1.44, "BEEF-vdW": 1.41, "r²SCAN+rVV10": 1.72, "range": "0.31 eV, 20% of their mean size"}}, "top_in_rev-vdW-DF2": {"depth_Å": 1.39, "height_over_the_clean_face's_outermost_atoms_Å": -1.39, "nearest_neighbours_Å": {"Rh": [1.94, 2.03, 2.03]}, "bader_charge_e": -0.64, "largest_move_of_a_film_atom_Å": 0.94, "strain_energy_of_the_film_without_its_guests_on_the_structures_mesh_eV": 3.9, "wavenumbers_cm-1": "366 532", "it_and_its_neighbours_Å": "F 0.00 0.00 -1.39; Rh -1.68 -0.96 -1.42; Rh 1.67 -0.76 -2.27; Rh 0.17 1.83 -2.26"}, "minima_on_its_two_sides_in_rev-vdW-DF2": {"outer": {"is": "on the face", "depth_Å": -1.9, "eV_against_the_top_on_the_structures_mesh": -6.75}, "inner": {"is": "with one of the film's atoms moved by over 1.5 Å", "depth_Å": 2.41, "eV_against_the_top_on_the_structures_mesh": -1.9}}}}, "doubts": ["Some of these results are doubtful; see the notes after them."], "notes_on_the_results": {"doubts": ["The deep state isn't the lowest that was found. A structure with one of the film's atoms moved by over 1.5 Å lies 0.27 eV lower, in rev-vdW-DF2 on the structures' mesh, and such structures weren't sought for themselves.", "The top before the deep state has a minimum on its inner side that lies 0.27 eV under that side's state, so the barrier from there is that much higher."]}, "run_times": ["rev-vdW-DF2 single points on a crystal at several volumes in VASP (1 atoms): 361 s on 16 vCPUs (AMD EPYC).", "RPBE single points on a crystal at several volumes in VASP (1 atoms): 28 s on 16 vCPUs (Intel Xeon).", "BEEF-vdW single points on a crystal at several volumes in VASP (1 atoms): 242 s on 16 vCPUs (Intel Xeon).", "r²SCAN+rVV10 single points on a crystal at several volumes in VASP (1 atoms): 82 s on 16 vCPUs (AMD EPYC).", "a search with the learned potential PET-MAD, 5 runs (54 to 55 atoms): 19 to 1,456 s each on 16 vCPUs (AMD EPYC, Intel Xeon).", "rev-vdW-DF2 relaxation of a slab in VASP, with the learned potential PET-MAD choosing the steps, 14 runs (54 to 55 atoms): 713 to 7,048 s each on 16 vCPUs (AMD EPYC, Intel Xeon).", "rev-vdW-DF2 single point on a slab in VASP, with Bader's charges by critic2, 4 runs (54 to 55 atoms): 950 to 1,263 s each on 16 vCPUs (AMD EPYC, Intel Xeon).", "RPBE, BEEF-vdW and r²SCAN+rVV10 single points on a slab in VASP, 4 runs (54 to 55 atoms): 2,144 to 4,786 s each on 16 vCPUs (AMD EPYC, Intel Xeon).", "rev-vdW-DF2 test for spin in VASP (54 atoms): 7,492 s on 16 vCPUs (AMD EPYC).", "rev-vdW-DF2 test for spin, force constants of a guest, and single point without it in VASP, 3 runs (55 atoms): 4,270 to 8,587 s each on 16 vCPUs (AMD EPYC).", "rev-vdW-DF2 search for a saddle in VASP, with the learned potential PET-MAD choosing the steps, 3 runs (55 atoms): 2,352 to 3,073 s each on 16 vCPUs (AMD EPYC).", "rev-vdW-DF2 relaxations from a saddle's two sides in VASP, with the learned potential PET-MAD choosing the steps (55 atoms): 7,117 s on 16 vCPUs (Intel Xeon).", "rev-vdW-DF2 band between two minima in VASP, with the learned potential PET-MAD choosing the steps (55 atoms): 16,100 s on 32 vCPUs (AMD EPYC).", "rev-vdW-DF2 relaxation of a molecule, and its single points in four functionals, in VASP, 2 runs (2 atoms): 132 to 278 s each on 16 vCPUs (AMD EPYC, Intel Xeon)."]}